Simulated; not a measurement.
{"material": "amorphous W₇₉N₂₁", "nominal_atomic_percent": {"N": 21.0, "W": 79.0}, "how_its_cells_were_made": "The learned potential PET-MAD-S 1.6 cooled 6 melts of about 100 atoms (starting temperature 4500 K) at 99 K/ps, with its pressure corrected to DFT's, to 45% of their starting temperature, and then to 300 K in a few ps. VASP, in r²SCAN at one k-point, without spin, then relaxed each glass's atoms and volume at 0 K. Springs keep nitrogen atoms from pairing while a cell is hot, so a real melt might lose that nitrogen as gas. So fast a quench leaves more disorder than a real glass has, and the composition may really crystallise or unmix.", "cell": "Number 5 of 6. One cell's values scatter about the glass's.", "atoms_in_the_cell": {"N": 22, "W": 81}, "structure": {"method": "A learned potential's quench, relaxed in r²SCAN by VASP.", "cubic_cell_side_angstrom": 11.412, "positions_angstrom": {"N": [[6.91, 2.22, 10.88], [5.24, 9.95, 5.65], [10.77, 1.25, 3.88], [7.46, 10.84, 6.82], [4.96, 4.0, 1.24], [1.56, 10.28, 8.55], [2.19, 8.19, 10.33], [6.28, 1.17, 1.89], [0.55, 9.15, 3.79], [9.29, 1.01, 0.57], [6.79, 1.26, 4.65], [4.88, 0.25, 8.48], [4.38, 1.17, 5.53], [8.18, 8.89, 4.44], [1.99, 0.45, 0.11], [6.65, 10.18, 2.97], [9.81, 9.97, 0.83], [4.51, 6.29, 4.8], [7.63, 3.32, 3.24], [5.45, 10.46, 10.75], [7.84, 2.93, 6.48], [5.52, 6.5, 1.95]], "W": [[11.34, 3.0, 9.6], [5.84, 2.47, 6.12], [1.76, 4.6, 4.64], [5.68, 7.63, 8.5], [6.78, 8.89, 6.49], [6.49, 4.29, 11.22], [10.47, 5.9, 4.89], [4.25, 9.93, 7.47], [5.05, 2.11, 0.57], [2.89, 6.34, 9.44], [0.83, 5.01, 10.81], [3.9, 0.47, 10.32], [4.61, 4.31, 4.71], [5.44, 10.81, 1.36], [8.67, 1.87, 4.11], [1.94, 8.95, 5.35], [5.77, 2.2, 9.13], [7.32, 4.25, 8.06], [7.57, 6.63, 1.44], [8.58, 6.64, 6.85], [11.0, 7.69, 7.08], [3.09, 9.19, 2.52], [8.35, 9.33, 2.27], [1.95, 9.87, 0.17], [2.83, 3.23, 9.39], [2.0, 8.4, 8.04], [2.86, 6.56, 6.18], [0.08, 9.24, 1.81], [11.08, 9.8, 9.18], [6.79, 8.88, 11.11], [10.21, 8.92, 4.79], [9.94, 5.55, 8.89], [7.77, 4.45, 5.12], [0.97, 2.49, 7.12], [4.11, 8.96, 10.11], [0.8, 2.27, 2.77], [8.59, 3.0, 9.92], [8.59, 8.34, 8.86], [4.59, 8.24, 4.83], [9.46, 8.14, 11.34], [10.97, 3.27, 4.83], [5.63, 8.45, 2.44], [5.89, 5.96, 6.36], [0.94, 4.83, 2.04], [0.85, 11.16, 3.9], [1.91, 7.11, 0.83], [10.46, 0.62, 5.82], [8.86, 10.88, 10.36], [2.53, 1.98, 4.87], [10.58, 2.76, 0.71], [0.93, 5.16, 7.87], [6.37, 4.65, 2.58], [1.15, 7.15, 3.64], [9.78, 3.48, 7.16], [10.23, 6.91, 2.24], [8.0, 6.98, 4.09], [7.58, 6.26, 9.98], [11.21, 0.29, 0.01], [7.95, 2.4, 1.36], [1.46, 0.67, 9.38], [9.63, 5.12, 0.13], [10.31, 0.95, 8.54], [7.97, 1.2, 7.62], [3.65, 10.87, 4.74], [9.72, 0.23, 2.41], [3.45, 4.79, 0.18], [5.06, 1.53, 3.52], [9.38, 10.09, 7.18], [3.63, 6.3, 2.73], [3.54, 1.37, 7.41], [1.98, 2.49, 0.31], [5.07, 5.02, 8.98], [7.76, 10.86, 4.66], [3.39, 3.42, 2.55], [2.98, 0.49, 2.06], [9.35, 4.45, 2.78], [1.33, 11.13, 6.75], [6.6, 10.47, 8.89], [0.2, 7.43, 10.03], [3.41, 4.06, 7.02], [5.1, 6.85, 11.35]]}}, "density": {"method": "The volume that VASP's r²SCAN gave after the learned potential's quench.", "known_error": "Against 31 measured amorphous metals it was 3% high on average, and its root-mean-square error in a change was 9%.", "g_per_cm3": 17.0}, "resistivity": {"method": "Calculated by the Kubo–Greenwood formula, in r²SCAN without spin, by our plane-wave PAW DFT code, at 500 eV on a shifted 3×3×3 mesh. The formula's delta function is broadened to a half-width of 0.1 eV at 1/e of its height. The conductivity is averaged over the axes. The structure is VASP's relaxed one, with no thermal motion, so the temperature enters only by the Fermi function. Spin–orbit coupling, localisation beyond the cell, and a real sample's impurities, voids and surfaces are left out.", "known_error": "It narrowly missed our bar on 93 measured amorphous metals with under 40% of Mn, Fe and Co. It was about 10% low on average, and the root-mean-square error of the logarithm was 26% (32% among films), against 53% for one constant. By a split made afterwards, the 71 that are based on transition metals give 21% against 28%, with 83% of clearly different pairs in the right order, where our bar is 85%. All ten that measure over 300 µΩ cm came out at 0.4 to 0.7 of that. Only one of the 93 held nitrogen, and none was a boride or phosphide of an early transition metal.", "at_300_k_microohm_cm": 176.0, "at_other_broadenings_microohm_cm": {"0.05 eV": 173.0, "0.2 eV": 168.0, "0.4 eV": 160.0}, "notes_on_the_results": {"cautions": ["Among the checked alloys that were calculated at 100 to 200 µΩ cm, one constant did as well as this method (22%), so a small difference from another such alloy may not be real."]}}, "density_of_states": {"method": "Our sums over the same levels, in r²SCAN without spin, by our plane-wave PAW DFT code, each broadened by exp(−x²/s²) with s = 0.15 eV, and counting both spins.", "known_error": "It wasn't checked against measurements. A measured Sommerfeld coefficient is larger than the bare one, by the electrons' coupling to vibrations and spins.", "at_the_fermi_level_per_ev_and_atom": 0.49}, "run_times": ["r²SCAN ground state and Kubo–Greenwood sums in our DFT code (103 atoms): 257 s on 16 vCPUs (AMD EPYC)."]}